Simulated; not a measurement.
{"formula": "Ag3Te2S", "space_group": "Cmcm", "property": "orbital make-up of the electronic states", "method": {"name": "r²SCAN+rVV10, with Löwdin's projections of the states", "program": "our DFT code", "known_error": "In our tests on 61 crystals, our DFT code and VASP agreed within 0.05 eV on a centre and 1 point on a share nine times in ten, but another choice of orbitals often changes a share by 10 to 60% of itself, and typically moves a centre by 0.1 eV, or by 0.3 for an early metal's d and 0.7 for a metal's p."}, "notes": ["Our DFT code projects the states on free atoms' orbitals, made orthogonal by Löwdin's method, and our own script averages over energy, so counts and shares are approximate.", "A shell's centre is the mean energy of the middle 80% of its filled states, over all its element's atoms, and its marks are the means around their 10% and 90% points. Its count includes its share of the bonds, so a formally empty shell has one too.", "Energies are from the Fermi level, and states are counted down to −12 eV, or −17 for Te 5s, Te 5p and S 3p. A shell may have gaps between its marks, so its centre is a mean and needn't be a level. Weight in a distant band can pull a mark far out, and the centre too.", "Densities of states are of both spins, and are converged to about 5%, except beside narrow peaks and in dips. Those at the Fermi level are averaged over about 0.1 eV, so beside a steep edge they take in its tail.", "The rest of the states lies in shells that aren't named, such as most elements' outer s, or in no orbital, as between the atoms. Most metals' empty p shells aren't projected on, so their neighbours' counts and shares take in part of that weight.", "These states are calculated without spin–orbit coupling, which would split Te 5p."], "values": {"filled_shells": {"Ag 4d": {"electrons_per_atom": 9.8, "centre_eV": -4.04, "lower_mark_eV": -5.2, "upper_mark_eV": -2.3}, "Te 5s": {"electrons_per_atom": 1.8, "centre_eV": -11.55, "lower_mark_eV": -12.8, "upper_mark_eV": -7.2}, "Te 5p": {"electrons_per_atom": 4.3, "centre_eV": -3.05, "lower_mark_eV": -5.4, "upper_mark_eV": -0.6}, "S 3p": {"electrons_per_atom": 4.9, "centre_eV": -3.05, "lower_mark_eV": -5.4, "upper_mark_eV": -0.7}}, "states_at_the_fermi_level_per_eV_per_atom": 0.29, "mean_states_per_eV_per_atom_in_ranges_from_the_fermi_level": {"−1.5 to 0 eV": 0.66, "−0.3 to 0 eV": 0.37, "0 to 0.3 eV": 0.26, "0 to 1.5 eV": 0.16}, "shares_at_the_fermi_level_percent": {"Te 5p": 55, "Ag 4d": 19, "S 3p": 19, "Te 5s": 1, "the rest": 6}, "states_at_the_fermi_level_per_eV_per_atom_of_its_element": {"Ag 4d": 0.11, "Te 5s": 0.006, "Te 5p": 0.48, "S 3p": 0.32}}, "structure": {"cell": {"a": 4.19, "b": 7.95, "c": 19.044}, "sites": [["Ag", "4c", 0, 0.0645, 0.25], ["Ag", "8f", 0, 0.1536, 0.6261], ["Te", "8f", 0, 0.4781, 0.5706], ["S", "4c", 0, 0.7419, 0.25]], "relaxed_in": "r²SCAN+rVV10", "starting_structure": "a calculated one, made by putting other elements into a structure from the Materials Project or the Crystallography Open Database and relaxing it with the learned potential PET-OMat"}, "ground_state": {"method": "r²SCAN+rVV10", "program": "our DFT code", "energy_above_hull_meV_per_atom": 53, "magnetic_order": "none"}, "notes_on_the_results": {"notes": ["Within 1.5 eV of the Fermi level the density of states, per eV and atom and averaged over about 0.1 eV, is highest (0.95) at −1.15 eV. Within 1.5 eV of the Fermi level it is lowest (0.063) at +0.95 eV."]}, "run_times": {"this_property": ["Our DFT code, r²SCAN+rVV10 single point with density of states (12 atoms, 300 k-points, 1,296-point k-mesh for the density of states): 41 s on 16 vCPUs (AMD EPYC)."]}}